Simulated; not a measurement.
{"formula": "Au2GaGe", "space_group": "R3m", "property": "plasma frequency and Fermi velocity", "method": {"name": "r²SCAN", "program": "The DFT code and BoltzTraP2 26.3.1", "known_error": "In our tests on 28 metals, its plasma frequencies missed the measured ones by 13% in the median and were mostly too high, most of all in the magnets Fe and FeSn, at 1.7 and 2.6 times the measured."}, "notes": ["BoltzTraP2 interpolated the bands from 663 irreducible k-points. The sums over the Fermi surface are at 300 K, without spin–orbit coupling. The plasma frequency is Drude's, unscreened. All electrons are taken to have one mean free path λ, which isn't calculated. Correlations that make electrons heavier are left out."], "structure": {"cell": {"a": 3.791, "c": 18.573}, "sites": [["Au", "3a", 0, 0, 0], ["Au", "3a", 0, 0, 0.162], ["Ga", "3a", 0, 0, 0.4137], ["Ge", "3a", 0, 0, 0.583]], "relaxed_in": "r²SCAN", "starting_structure": "a calculated one from the Alexandria database"}, "values": {"plasma_frequency_eV": 7.52, "rms_fermi_velocity_1e5_m_per_s": 10.4, "resistivity_times_mean_free_path_1e-16_ohm_m2": 9.42, "lowest_plasma_frequency_eV": 7.21, "highest_plasma_frequency_eV": 7.67, "resistivity_times_mean_free_path_along_best_axis_1e-16_ohm_m2": 9.19, "resistivity_times_mean_free_path_along_worst_axis_1e-16_ohm_m2": 9.92}, "ground_state": {"method": "r²SCAN", "program": "dft", "energy_above_hull_meV_per_atom": 147, "magnetic_order": "none"}, "notes_on_the_results": {"notes": ["The plasma frequency is 7.67 eV in the ab plane and 7.21 along c, with a root mean square of 7.52. On their own k-mesh, these sums have 0.39 states per eV and atom at the Fermi level.", "The resistivity times λ is 9.19 × 10⁻¹⁶ Ω m² in the ab plane and 9.92 along c, with a harmonic mean of 9.42."]}, "run_times": {"this_property": ["r²SCAN single point with band energies, 5 runs (4 atoms, 784 k-points): from 14 s (bands at 98 k-points) to 41 s (bands at 663 k-points) on 4 vCPUs (Intel Xeon), summing to 2.3 min.", "BoltzTraP2, band interpolation and Boltzmann transport, 3 runs (4 atoms): from 9 s (3 bands, 98 irreducible k-points) to 14 s (4 bands, 663 irreducible k-points) on 4 vCPUs (AMD EPYC), summing to 34 s.", "Together these used 11 vCPU-minutes."]}}